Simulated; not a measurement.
{"formula": "Cs2SrCaBr6", "space_group": "Fm-3m", "property": "spin–orbit splittings at the band edges", "method": {"name": "r²SCAN with spin–orbit coupling", "program": "dft", "known_error": "In our tests on 11 semiconductors with no atom heavier than tellurium, r²SCAN's split-off energies were typically 5% under the measured ones (in Carrier and Wei, arXiv:cond-mat/0403409), while its gaps are usually too narrow, and its spin splittings have had only one test against measurement (Sakano et al., arXiv:1205.3005)."}, "notes": ["The bands, and so the gap, were made self-consistent with spin–orbit coupling, with no atom moved.", "The crystal has an inversion, which with time reversal keeps every level twofold, so no band's spins are split.", "The remaining notes are on the crystal's structure and ground state.", "The gap of a halide in r²SCAN+rVV10 is typically 25 to 35% too narrow, by our tests."], "structure": {"cell": {"a": 11.561}, "sites": [["Cs", "8c", 0.25, 0.25, 0.25], ["Sr", "4a", 0, 0, 0], ["Ca", "4b", 0.5, 0.5, 0.5], ["Br", "24e", 0.2555, 0, 0]], "relaxed_in": "r²SCAN+rVV10", "starting_structure": "a calculated one from the Alexandria database"}, "values": {"r²SCAN_gap_without_the_coupling_eV": 5.12, "r²SCAN_gap_with_the_coupling_eV": 5.02, "valence_top_at": "Γ", "conduction_bottom_at": "Γ", "valence_spin_splitting_meV": 0, "valence_spin_splitting_coefficient_α_eV_Å": 0, "conduction_spin_splitting_meV": 0, "conduction_spin_splitting_coefficient_α_eV_Å": 0}, "ground_state": {"method": "r²SCAN+rVV10", "program": "dft", "energy_above_hull_meV_per_atom": 22, "magnetic_order": "none"}, "notes_on_the_results": {"notes": ["Without the coupling, the valence edge at Γ is a threefold level. With it, the second pair of levels there lies under 1 meV lower than the first, and the third 166 meV lower. The closest fit to one threefold level has a split-off energy of 166 meV. That doesn't count as a value, since without the coupling another level lies only 239 meV beyond it, and may be among those pairs.", "Without the coupling, the conduction edge isn't a threefold level that lies clear of the other bands, so it gets no split-off energy."]}, "run_times": {"this_property": ["r²SCAN single point, 2 runs (10 atoms): 8 s (3×3×3 k-mesh) and 10 s (5×5×5 k-mesh) on 4 vCPUs (Intel Xeon).", "r²SCAN single point with band energies, 2 runs (10 atoms, 3×3×3 k-mesh): 9 s (bands at 2 k-points) and 21 s (bands at 22 k-points) on 4 vCPUs (Intel Xeon).", "r²SCAN+SOC single point with band energies (10 atoms, 3×3×3 k-mesh, with a search for the band edges over many further k-points): 8 s on 16 vCPUs (Intel Xeon).", "Together these used 5.3 vCPU-minutes."]}}